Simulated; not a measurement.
{"formula": "CsSrRuCl6", "space_group": "P312", "property": "magnetic ground state among collinear orders", "method": {"name": "r²SCAN+rVV10", "program": "dft", "known_error": "On insulators without a U in our tests, it told rightly whether a magnet has a net moment or is an antiferromagnet in 124 of 135, missed measured ordered moments by 0.4 μB on average, and gave an order to 9 of 22 that really have none. Its competing phases and elements may have used any of our builds. Put on one zero, their energies agreed within 0.13 meV per atom in nine of ten, but about one magnetic run in fifty ended in another state."}, "notes": ["The moments are spins alone, and a site's is that within a sphere whose radius is about 0.4 of its atom's shortest bond. That holds only a third to three quarters of a 4d or 5d ion's spin.", "Without a U, the gap in r²SCAN+rVV10 of a compound with moments on an open d shell can be several times too narrow."], "caution": "Some of these results are doubtful; see the notes after them.", "structure": {"cell": {"a": 6.898, "c": 7.44}, "sites": [["Cs", "1a", 0, 0, 0], ["Sr", "1d", "1/3", "2/3", 0.5], ["Ru", "1f", "2/3", "1/3", 0.5], ["Cl", "6l", 0.3872, 0.0538, 0.6881]], "relaxed_in": "r²SCAN+rVV10", "starting_structure": "a calculated one from the Alexandria database"}, "values": {"magnetic_order": "antiferromagnetic", "kind_of_order_is_decided_in_this_method": false, "net_moment_μB_per_formula_unit": 0.0, "site_moments_μB": {"Ru": [0.75, -0.75]}, "list_of_orders": [{"order": "the ground state's order (spins opposed in 2/3 of the Ru–Ru pairs at 6.90 Å and all at 7.44 Å)", "energy_meV_per_magnetic_atom": -0.5}, {"order": "spins opposed in 2/3 of the Ru–Ru pairs at 6.90 Å and none at 7.44 Å", "energy_meV_per_magnetic_atom": -0.3}, {"order": "spins opposed in none of the Ru–Ru pairs at 6.90 Å and all at 7.44 Å", "energy_meV_per_magnetic_atom": -0.2}, {"order": "parallel spins", "energy_meV_per_magnetic_atom": 0}]}, "ground_state": {"method": "r²SCAN+rVV10", "program": "dft", "energy_above_hull_meV_per_atom": 111}, "notes_on_the_results": {"notes": ["By their coarse meshes of k-points, the list's energies can be several meV off.", "The lowest orders that were compared lie within 1 meV per magnetic atom of each other, so in this method the crystal would order only below about 10 K, if at all, unless other pairs of spins couple more strongly.", "The magnetic order is undecided, since the lowest states are too close to rank with confidence. One of them has a net moment of 1.0 μB per formula unit, and the values are for another. Spins are opposed in 2/3 of the Ru–Ru pairs at 6.90 Å and in all at 7.44 Å. The spins form alternating (101) layers, 4.7 Å apart. With its spins parallel, the net moment is 1.00 μB per formula unit, which counts the spin outside the spheres too.", "This is the lowest state found from five collinear starts. The list's distances and energies, per Ru, are from rougher runs with fewer k-points, on the structure relaxed from parallel spins. With the full k-points, and relaxed only where that promised a gain, this state lies 0.5 meV per Ru below parallel spins. Relaxing this order promised next to no gain, so its structure is the one to which the parallel start relaxed. The gap depends on the order: in r²SCAN+rVV10 and on the same k-points, another state, with a net moment of 1.0 μB per formula unit, has a gap that is 0.13 eV narrower. The list leaves out the state without moments, which lies at +375.", "The ground state leaves out spin–orbit coupling, which is strong on Ru, and can change or remove the moments, and with them the order and any gap."]}}